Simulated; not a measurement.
{"formula": "Fe4RuAl5", "space_group": "P4/mmm", "property": "relaxed structure and formation energy", "method": {"name": "r²SCAN", "program": "dft", "known_error": "On magnetic metals in our tests, it missed measured formation enthalpies by 0.08 eV per atom and volumes by 2% on average. Its competing phases and elements may have used any of our builds. Put on one zero, their energies agreed within 0.13 meV per atom in nine of ten, but about one magnetic run in fifty ended in another state."}, "notes": ["A learned potential took the relaxation's first steps, and DFT finished it. No distortion of lower symmetry was looked for, except any that an order of spins or orbitals brings, so the crystal may be unstable against one.", "The hull is built from a list of measured and predicted phases of these elements, in the same method. Most of those were relaxed by a learned potential and then loosely by DFT, which in a few left the potential's cell as it was.", "In our tests the cohesive energies of 22 transition metals missed by 0.4 eV per atom on average, and a compound carries its elements' errors in proportion.", "The states at the Fermi level are averaged over about 0.1 eV.", "A label such as Fe1 counts that element's sites, in the structure's order.", "The formation energy is relative to ferromagnetic bcc Fe, hcp Ru and fcc Al.", "Our list of phases has no other structure of this formula, so none was compared.", "r²SCAN puts the magnetic metals Cr, Fe and Co too low in energy beside many of their compounds, so one that has been made can seem unstable, most of all where that element is among its competing phases. In our tests, the formation energies of CoSb, Co₂P, Zr₂Co, HfCo₂, FeGe, FeSi and Cr₃Si lay about 0.1 to 0.2 eV per atom above measured ones, but those of Pt's alloys with Cr or Fe (CrPt₃, FePt, FePt₃ and Fe₃Pt) lay about as far below.", "r²SCAN can give a metal moments that are too large, or that the real one lacks, and can choose the wrong order."], "caution": "Some of these results are doubtful; see the notes after them.", "values": {"formation_energy_eV_per_atom": -0.316, "energy_above_hull_meV_per_atom": 80, "cohesive_energy_eV_per_atom": 4.61, "band_gap_eV": 0.0, "states_at_fermi_level_per_eV_per_atom": 0.35, "unenhanced_sommerfeld_coefficient_mJ_per_K2_per_mol_of_atoms": 0.82, "density_g_per_cm3": 6.0, "volume_Å3_per_atom": 12.71, "magnetic_order": "antiferromagnetic", "kind_of_order_is_decided_in_this_method": true, "net_moment_μB_per_formula_unit": 0.0, "dimensions_of_bonding": 3, "is_polar": false, "nearest_neighbours_Å": {"Fe–Al": 2.49, "Ru–Al": 2.57}, "neighbours": {"Fe1": "8 Al (4 at 2.49 and 4 at 2.63 Å), 1 Fe at 2.51 Å and 1 Ru at 2.88 Å", "Fe2": "8 Al (4 at 2.51 and 4 at 2.59 Å) and 2 Fe at 2.51 and 2.85 Å", "Ru": "8 Al at 2.57 Å, 2 Fe at 2.88 Å and 4 Ru at 3.05 Å", "Al1": "8 Fe at 2.59 Å and 6 Al (2 at 2.69 and 4 at 3.05 Å)", "Al2": "4 Ru at 2.57 Å, 4 Fe at 2.63 Å and 6 Al (1 at 2.74, 1 at 2.77 and 4 at 3.05 Å)", "Al3": "8 Fe (4 at 2.49 and 4 at 2.51 Å) and 2 Al at 2.69 and 2.74 Å"}, "lowest_mixture_of_other_formulas": [{"formula": "Fe2Al", "space_group": "P-3m1", "share_of_atoms": 0.42, "formation_energy_eV_per_atom": -0.227, "structure_is_from": "Alexandria"}, {"formula": "RuAl2", "space_group": "Fddd", "share_of_atoms": 0.3, "formation_energy_eV_per_atom": -0.769, "structure_is_from": "the Materials Project"}, {"formula": "Fe3Al4", "space_group": "C2/m", "share_of_atoms": 0.28, "formation_energy_eV_per_atom": -0.251, "structure_is_by_analogy": true}], "energy_above_that_mixture_meV_per_atom": 80}, "structure": {"cell": {"a": 3.053, "c": 13.634}, "sites": [["Fe", "2g", 0, 0, 0.2114], ["Fe", "2g", 0, 0, 0.3956], ["Ru", "1a", 0, 0, 0], ["Al", "1d", 0.5, 0.5, 0.5], ["Al", "2h", 0.5, 0.5, 0.1016], ["Al", "2h", 0.5, 0.5, 0.3023]], "relaxed_in": "r²SCAN", "before_relaxation": {"source": "a calculated one from the Alexandria database", "space_group": "P4/mmm", "cell": {"a": 2.913, "c": 14.444}, "sites": [["Fe", "2g", 0, 0, 0.2071], ["Fe", "2g", 0, 0, 0.4015], ["Ru", "1a", 0, 0, 0], ["Al", "1d", 0.5, 0.5, 0.5], ["Al", "2h", 0.5, 0.5, 0.1064], ["Al", "2h", 0.5, 0.5, 0.3041]]}}, "notes_on_the_results": {"notes": ["The pattern of the opposed spins is in doubt, since the order that was lowest in rougher runs seems to lack a change of structure by which the ground state gained.", "In its magnetic order, a distortion strains the crystal by up to 2.7%, which is averaged out in the structure that is given."]}, "run_times": {"relaxation_and_ground_state": ["The learned potential PET-OMat, first guess at the structure, which DFT may not use (10 atoms): 14 s on 4 vCPUs (AMD EPYC).", "r²SCAN single point, 15 runs (10 atoms): from 9 s (324 k-points, light settings) to 28 s (676 k-points, spin-polarised) on 4 vCPUs (AMD EPYC), summing to 4.0 min.", "r²SCAN single point, 26 runs (20 atoms, spin-polarised): from 8 s (200 k-points, light settings) to 35 s (392 k-points) on 16 vCPUs (AMD EPYC), summing to 6.6 min.", "r²SCAN relaxation, 11 runs (spin-polarised): from 12 s (10 atoms, 288 k-points, 8 steps) to 46 s (20 atoms, 392 k-points, 5 steps) on 16 vCPUs (AMD EPYC), summing to 4.8 min.", "r²SCAN single point, 3 runs (20 atoms, spin-polarised, light settings): from 12 s (200 k-points) to 14 s (196 k-points) on 16 vCPUs (AMD EPYC), summing to 39 s.", "r²SCAN single point with band energies (20 atoms, 392 k-points, bands at 178 k-points, spin-polarised): 55 s on 16 vCPUs (AMD EPYC).", "Together these used 3.7 vCPU-hours."]}}